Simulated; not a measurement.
{"material": "amorphous MgO on monolayer MoTe₂", "family": "amorphous insulators on monolayer channels", "design": {"channel": "MoTe2", "host": "Mg", "guest": null, "share": 0.5, "nitrogen": 0}, "what": "one periodic stack of amorphous MgO and monolayer MoTe₂, with two interfaces", "formula": "Mg90Mo12H8O94Te24", "method": "A stack is periodic, with one perfect trigonal prismatic sheet of 12 formula units between the two faces of a film of the insulator. The film was melted and quenched alone by the learned potential PET-MAD, with every mass set to 25 u, and four hydrogens on each face, which extra anions balance (two H₂O in an oxide). Restraints kept it within 21 Å, the anions apart, and each hydrogen on an anion near its face. That potential, with D3's dispersion, laid the sheet on the film and set the stack's height. Then r²SCAN+rVV10 relaxed its atoms for up to about eight steps at Γ, and r²SCAN at one other k-point lined up the sheet and the film's middle by the potentials at their atoms. The insulator's edges are medians over 6 cells of the glass alone, which PET-MAD quenched and r²SCAN relaxed. They are from PBE0 with 1/ε∞ of exact exchange, in one snapshot of PET-MAD's zero-point and 300 K vibrations. The sheet is cut from the 2H crystal, as r²SCAN+rVV10 relaxes that. Its edges are the free sheet's in HSE06, each moved as spin–orbit coupling moves r²SCAN's. The code is our DFT code, but for the crystal, the spin–orbit shifts and the glass's ε∞, which are VASP's.", "check_against_measurements": {"summary": "This method failed its check, against 20 barriers for holes by photoemission on MoS₂ and WS₂ of one or more layers. A change of insulator was 1.31 eV off (root mean square), where 0.5 was allowed and predicting no change gives 1.28. The values were 1.0 eV off, and the worst, one each of TiO₂ and ZnO, 2.5 eV. Three changes of channel on silica were 0.95 eV off, against 0.57. Six conduction edges by internal photoemission were from 0.4 eV too low to 1.4 eV too high. These figures are from before hydrogen was tethered to the anions in the melt. The channel's gap, which the barrier for electrons subtracts, is unchecked, as are the density, the permittivity and the bonds.", "properties": {}}, "caveats": ["The barriers rest on the dipoles of the film's faces, which the potential and the assumed amount of hydrogen set, and the standard errors leave that out. The potential feels no long-range field, and nothing keeps a film unpolarised. So a stack's barriers are for the film's middle, between faces whose own can differ by 2 eV. An insulator that is grown on a sheet may meet it quite differently, and its screening of the sheet's gap isn't included.", "A stack has a gap if r²SCAN gives it over 0.3 eV at its one k-point. The others are averaged in, and the mean is unsound if they are the majority.", "By our own rule, a cell is partly crystallised if its cations' strongest Bragg peak is over half a perfect crystal's. Glassy ones have 0.15 to 0.4 of it, and some lie between.", "The hybrid's gaps of these glasses can miss those of real films by about 2 eV either way. Silica's is 9.9 eV against a measured 8.9 (Afanas'ev and Stesmans, 2000).", "The quick quench leaves defects in some films, such as molecules of water, or silicon with under four anions."], "this_stack": {"electron_barrier_ev": 1.752, "hole_barrier_ev": 2.535, "r2scan_gap_at_one_k_point_ev": 1.458}, "mean_of_all_stacks": {"electron_barrier_ev": 2.377, "hole_barrier_ev": 1.91, "percent_with_a_gap": 100.0}, "partly_crystallised": false, "strongest_bragg_peak_of_the_cations": 0.219, "closest_pair_across_without_hydrogen": {"atoms": "Te–O", "angstrom": 3.1}, "hydrogens_on_no_anion": 0, "quench_ps": 15.3, "structure_from_learned_potential": {"lattice_angstrom": [[12.271, 0.0, 0.0], [-6.135, 10.627, 0.0], [0.0, 0.0, 26.851]], "sites_fractional": [["Mo", 0.1463, 0.6404, 0.0646], ["Te", 0.8133, 0.306, 0.9953], ["Te", 0.8086, 0.3005, 0.1259], ["Mo", 0.3127, 0.9729, 0.0642], ["Te", 0.9813, 0.6413, 0.9974], ["Te", 0.9785, 0.6374, 0.1313], ["Mo", 0.145, 0.1382, 0.0648], ["Te", 0.8161, 0.8062, 0.0001], ["Te", 0.8115, 0.8047, 0.131], ["Mo", 0.3123, 0.4729, 0.0652], ["Te", 0.9802, 0.1379, 0.996], ["Te", 0.9791, 0.1397, 0.1313], ["Mo", 0.4798, 0.8061, 0.0638], ["Te", 0.1469, 0.4745, 0.9979], ["Te", 0.1429, 0.4708, 0.131], ["Mo", 0.4822, 0.3071, 0.0638], ["Te", 0.1452, 0.9712, 0.998], ["Te", 0.1471, 0.973, 0.1323], ["Mo", 0.6444, 0.6374, 0.0643], ["Te", 0.3137, 0.3068, 0.9988], ["Te", 0.3144, 0.3057, 0.1309], ["Mo", 0.8133, 0.9741, 0.0642], ["Te", 0.4777, 0.6376, 0.9975], ["Te", 0.4789, 0.6398, 0.131], ["Mo", 0.643, 0.1353, 0.0608], ["Te", 0.3131, 0.8061, 0.9972], ["Te", 0.3132, 0.8066, 0.1312], ["Mo", 0.8129, 0.474, 0.0627], ["Te", 0.4767, 0.1386, 0.9957], ["Te", 0.4816, 0.1394, 0.1296], ["Mo", 0.9816, 0.8059, 0.0656], ["Te", 0.6464, 0.4739, 0.996], ["Te", 0.6478, 0.4724, 0.1311], ["Mo", 0.98, 0.3039, 0.0627], ["Te", 0.6459, 0.9688, 0.9951], ["Te", 0.6457, 0.9739, 0.1301], ["Mg", 0.1364, 0.0833, 0.3872], ["Mg", 0.4913, 0.2113, 0.6268], ["O", 0.7006, 0.9123, 0.2839], ["O", 0.2169, 0.7698, 0.4829], ["O", 0.2433, 0.2571, 0.5405], ["Mg", 0.2527, 0.1002, 0.5528], ["Mg", 0.3285, 0.8475, 0.6818], ["O", 0.1462, 0.4211, 0.3147], ["Mg", 0.065, 0.2354, 0.3243], ["Mg", 0.9002, 0.7017, 0.6954], ["O", 0.3264, 0.1055, 0.4891], ["Mg", 0.4442, 0.5014, 0.6503], ["Mg", 0.4298, 0.527, 0.8062], ["O", 0.2735, 0.8239, 0.6032], ["O", 0.3628, 0.7899, 0.7445], ["O", 0.4301, 0.1658, 0.3742], ["Mg", 0.8463, 0.7373, 0.3998], ["Mg", 0.6174, 0.6635, 0.7333], ["O", 0.6898, 0.791, 0.5102], ["Mg", 0.6457, 0.8257, 0.8414], ["Mg", 0.1821, 0.6955, 0.55], ["O", 0.5283, 0.8808, 0.8251], ["O", 0.7864, 0.1109, 0.4557], ["O", 0.5249, 0.1222, 0.5715], ["O", 0.737, 0.3117, 0.4195], ["O", 0.9412, 0.8694, 0.7344], ["O", 0.476, 0.1459, 0.8205], ["O", 0.1324, 0.9836, 0.8054], ["Mg", 0.2796, 0.4331, 0.5572], ["Mg", 0.8233, 0.9408, 0.7487], ["Mg", 0.1373, 0.4501, 0.6419], ["O", 0.9756, 0.3327, 0.6064], ["Mg", 0.1369, 0.8661, 0.6168], ["Mg", 0.9688, 0.6274, 0.4736], ["O", 0.2945, 0.5764, 0.8041], ["O", 0.2355, 0.63, 0.6698], ["Mg", 0.7443, 0.7029, 0.621], ["O", 0.712, 0.6154, 0.6869], ["O", 0.2135, 0.5532, 0.5645], ["Mg", 0.0601, 0.5881, 0.7024], ["Mg", 0.2519, 0.7643, 0.2967], ["O", 0.2626, 0.8511, 0.844], ["Mg", 0.9807, 0.6506, 0.3005], ["Mg", 0.8807, 0.5852, 0.8031], ["Mg", 0.9013, 0.0833, 0.4152], ["O", 0.6571, 0.8397, 0.721], ["O", 0.9855, 0.1136, 0.7545], ["Mg", 0.3778, 0.3374, 0.7384], ["O", 0.2275, 0.269, 0.362], ["O", 0.5581, 0.3365, 0.5039], ["Mg", 0.2042, 0.6204, 0.4406], ["Mg", 0.8377, 0.3137, 0.8367], ["O", 0.4489, 0.5132, 0.5249], ["O", 0.0001, 0.5922, 0.5433], ["O", 0.2274, 0.3813, 0.8886], ["O", 0.5172, 0.3924, 0.6286], ["O", 0.0651, 0.1181, 0.4467], ["O", 0.0023, 0.0423, 0.3342], ["Mg", 0.4212, 0.5483, 0.4494], ["O", 0.4564, 0.0946, 0.6849], ["Mg", 0.8556, 0.4872, 0.391], ["O", 0.3003, 0.1286, 0.6197], ["Mg", 0.5881, 0.0623, 0.8282], ["Mg", 0.6397, 0.1064, 0.6824], ["O", 0.0319, 0.0964, 0.6347], ["Mg", 0.104, 0.8539, 0.7546], ["Mg", 0.0205, 0.4219, 0.2688], ["O", 0.6624, 0.1368, 0.3439], ["Mg", 0.2927, 0.069, 0.6857], ["O", 0.9073, 0.4289, 0.3314], ["Mg", 0.4137, 0.8449, 0.4842], ["O", 0.2354, 0.7105, 0.3742], ["O", 0.8343, 0.6042, 0.256], ["Mg", 0.1266, 0.3106, 0.4267], ["O", 0.8887, 0.4307, 0.225], ["O", 0.2275, 0.1715, 0.7134], ["Mg", 0.6094, 0.2607, 0.3637], ["Mg", 0.3547, 0.0426, 0.423], ["Mg", 0.4635, 0.9492, 0.5917], ["O", 0.8164, 0.3148, 0.5246], ["O", 0.0016, 0.6706, 0.7504], ["O", 0.7511, 0.146, 0.8584], ["O", 0.4869, 0.016, 0.4557], ["Mg", 0.564, 0.4538, 0.5594], ["O", 0.4587, 0.6142, 0.3414], ["Mg", 0.0922, 0.5273, 0.3526], ["Mg", 0.9342, 0.9367, 0.477], ["O", 0.6021, 0.6428, 0.25], ["Mg", 0.2146, 0.2242, 0.634], ["Mg", 0.6692, 0.6148, 0.8564], ["Mg", 0.1677, 0.4048, 0.824], ["O", 0.9044, 0.5399, 0.6601], ["Mg", 0.8527, 0.1716, 0.5205], ["Mg", 0.9359, 0.8686, 0.8168], ["O", 0.7709, 0.7356, 0.3326], ["O", 0.0116, 0.5098, 0.434], ["O", 0.1282, 0.839, 0.3043], ["O", 0.9531, 0.6693, 0.3746], ["Mg", 0.6549, 0.429, 0.6802], ["O", 0.8321, 0.8997, 0.4164], ["O", 0.4651, 0.8171, 0.5511], ["Mg", 0.5947, 0.9709, 0.3159], ["Mg", 0.7582, 0.6719, 0.4968], ["O", 0.4327, 0.8201, 0.3008], ["Mg", 0.7419, 0.9348, 0.5535], ["Mg", 0.3488, 0.7612, 0.8162], ["O", 0.6436, 0.6398, 0.4266], ["Mg", 0.0396, 0.039, 0.7007], ["Mg", 0.3186, 0.6127, 0.7308], ["O", 0.5412, 0.3374, 0.7418], ["O", 0.767, 0.4134, 0.8186], ["O", 0.2468, 0.4892, 0.4208], ["O", 0.8492, 0.6975, 0.839], ["Mg", 0.8798, 0.1178, 0.8316], ["Mg", 0.3511, 0.6914, 0.61], ["O", 0.5982, 0.4248, 0.359], ["O", 0.8247, 0.9414, 0.8225], ["Mg", 0.4045, 0.3041, 0.3695], ["Mg", 0.6044, 0.4626, 0.4327], ["O", 0.186, 0.8902, 0.69], ["Mg", 0.9591, 0.2565, 0.7381], ["O", 0.9224, 0.0318, 0.5343], ["O", 0.9844, 0.303, 0.8124], ["O", 0.9673, 0.2489, 0.3852], ["Mg", 0.1536, 0.1494, 0.7833], ["Mg", 0.8434, 0.2477, 0.3335], ["O", 0.9448, 0.7774, 0.6253], ["O", 0.7729, 0.872, 0.615], ["O", 0.4198, 0.3936, 0.4309], ["Mg", 0.9581, 0.9408, 0.5923], ["O", 0.4445, 0.7226, 0.4491], ["O", 0.4304, 0.5225, 0.724], ["O", 0.5077, 0.6678, 0.6192], ["Mg", 0.7091, 0.2212, 0.5819], ["O", 0.6159, 0.899, 0.3822], ["Mg", 0.5446, 0.8984, 0.7489], ["O", 0.9213, 0.9099, 0.2414], ["Mg", 0.2927, 0.4617, 0.3517], ["O", 0.2772, 0.325, 0.8002], ["O", 0.6869, 0.2864, 0.6469], ["Mg", 0.5239, 0.6938, 0.5429], ["O", 0.2663, 0.4005, 0.6308], ["Mg", 0.7713, 0.8896, 0.3468], ["O", 0.5171, 0.9184, 0.6569], ["Mg", 0.0762, 0.1801, 0.5147], ["Mg", 0.8951, 0.6063, 0.5938], ["Mg", 0.1425, 0.8933, 0.485], ["Mg", 0.8748, 0.3584, 0.6625], ["O", 0.0298, 0.3059, 0.4951], ["Mg", 0.0425, 0.9341, 0.2904], ["O", 0.8265, 0.1759, 0.6864], ["O", 0.9259, 0.2112, 0.2764], ["O", 0.7514, 0.0873, 0.5797], ["Mg", 0.3763, 0.2911, 0.4884], ["O", 0.9454, 0.7836, 0.4735], ["Mg", 0.7864, 0.7426, 0.2586], ["O", 0.1727, 0.95, 0.413], ["Mg", 0.1304, 0.7999, 0.376], ["Mg", 0.6073, 0.5918, 0.3496], ["Mg", 0.2985, 0.0312, 0.8412], ["Mg", 0.6401, 0.0642, 0.415], ["O", 0.6166, 0.0811, 0.7547], ["Mg", 0.3438, 0.3221, 0.8707], ["Mg", 0.5832, 0.3443, 0.8163], ["Mg", 0.644, 0.8041, 0.4393], ["O", 0.736, 0.5946, 0.5647], ["O", 0.2842, 0.1476, 0.8875], ["O", 0.0342, 0.4187, 0.7057], ["O", 0.5151, 0.4409, 0.8491], ["Mg", 0.0075, 0.428, 0.5437], ["Mg", 0.6205, 0.8403, 0.6507], ["Mg", 0.4978, 0.1448, 0.5037], ["Mg", 0.7307, 0.3773, 0.4862], ["Mg", 0.4267, 0.7493, 0.3733], ["Mg", 0.87, 0.0338, 0.2575], ["Mg", 0.5305, 0.7372, 0.2818], ["O", 0.6438, 0.7302, 0.8997], ["O", 0.1062, 0.6067, 0.2813], ["Mg", 0.8987, 0.3118, 0.4415], ["O", 0.5976, 0.6707, 0.8033], ["O", 0.7844, 0.5394, 0.4572], ["Mg", 0.9, 0.1495, 0.6268], ["Mg", 0.5177, 0.1644, 0.7493], ["O", 0.1058, 0.938, 0.5531], ["H", 0.7628, 0.5408, 0.2743], ["H", 0.868, 0.4981, 0.2329], ["H", 0.8102, 0.3551, 0.2185], ["H", 0.5623, 0.5773, 0.2258], ["H", 0.1935, 0.8047, 0.8665], ["H", 0.7053, 0.7756, 0.9248], ["H", 0.2186, 0.4157, 0.9194], ["H", 0.2145, 0.1123, 0.9103]]}, "structure_after_r2scan": {"lattice_angstrom": [[12.271, 0.0, 0.0], [-6.135, 10.627, 0.0], [0.0, 0.0, 26.851]], "sites_fractional": [["Mo", 0.0884, 0.584, 0.0689], ["Te", 0.7701, 0.2658, 0.0069], ["Te", 0.766, 0.261, 0.1269], ["Mo", 0.2715, 0.9505, 0.0678], ["Te", 0.9388, 0.6006, 0.9986], ["Te", 0.9396, 0.602, 0.1384], ["Mo", 0.0876, 0.082, 0.0694], ["Te", 0.7735, 0.7658, 0.0111], ["Te", 0.7716, 0.7648, 0.1297], ["Mo", 0.2697, 0.448, 0.0688], ["Te", 0.9372, 0.0983, 0.9988], ["Te", 0.9372, 0.0992, 0.139], ["Mo", 0.454, 0.7652, 0.0679], ["Te", 0.1024, 0.4326, 0.9993], ["Te", 0.1026, 0.4318, 0.1386], ["Mo", 0.4561, 0.2658, 0.0684], ["Te", 0.1044, 0.9338, 0.9983], ["Te", 0.1065, 0.9336, 0.1397], ["Mo", 0.5866, 0.581, 0.069], ["Te", 0.2715, 0.2656, 0.0092], ["Te", 0.2724, 0.2657, 0.1297], ["Mo", 0.7705, 0.9489, 0.0693], ["Te", 0.4372, 0.5975, 0.9982], ["Te", 0.4351, 0.5985, 0.1381], ["Mo", 0.5855, 0.0795, 0.0671], ["Te", 0.2711, 0.7663, 0.0075], ["Te", 0.2719, 0.7677, 0.129], ["Mo", 0.7715, 0.4499, 0.0685], ["Te", 0.438, 0.0994, 0.9972], ["Te", 0.4379, 0.0982, 0.138], ["Mo", 0.9576, 0.7681, 0.0691], ["Te", 0.6052, 0.4335, 0.9982], ["Te", 0.6053, 0.432, 0.139], ["Mo", 0.9523, 0.2647, 0.0684], ["Te", 0.605, 0.9306, 0.9975], ["Te", 0.6023, 0.931, 0.1385], ["Mg", 0.1423, 0.0901, 0.3836], ["Mg", 0.5011, 0.2203, 0.6264], ["O", 0.7071, 0.9229, 0.2819], ["O", 0.2239, 0.7778, 0.4812], ["O", 0.2507, 0.2646, 0.5388], ["Mg", 0.2608, 0.1078, 0.5523], ["Mg", 0.3364, 0.8521, 0.6817], ["O", 0.1592, 0.4292, 0.3081], ["Mg", 0.0761, 0.2451, 0.3203], ["Mg", 0.9096, 0.7091, 0.6956], ["O", 0.3333, 0.1124, 0.4878], ["Mg", 0.4529, 0.5097, 0.6503], ["Mg", 0.4402, 0.5354, 0.8068], ["O", 0.2825, 0.8315, 0.6025], ["O", 0.3725, 0.7972, 0.7449], ["O", 0.4391, 0.1734, 0.3726], ["Mg", 0.8517, 0.7449, 0.3971], ["Mg", 0.6261, 0.6712, 0.7336], ["O", 0.6985, 0.8011, 0.5085], ["Mg", 0.655, 0.8334, 0.8425], ["Mg", 0.1913, 0.7039, 0.5488], ["O", 0.5386, 0.8891, 0.8256], ["O", 0.7957, 0.1205, 0.4529], ["O", 0.5331, 0.1301, 0.5706], ["O", 0.7458, 0.3225, 0.4175], ["O", 0.951, 0.8766, 0.7352], ["O", 0.4859, 0.1554, 0.8214], ["O", 0.1431, 0.9924, 0.8063], ["Mg", 0.2881, 0.4403, 0.557], ["Mg", 0.8327, 0.9459, 0.7497], ["Mg", 0.1473, 0.4602, 0.6407], ["O", 0.9855, 0.3427, 0.6055], ["Mg", 0.1457, 0.8731, 0.6162], ["Mg", 0.9759, 0.6375, 0.4748], ["O", 0.3041, 0.5836, 0.805], ["O", 0.2455, 0.6399, 0.6697], ["Mg", 0.7549, 0.7119, 0.6215], ["O", 0.7215, 0.624, 0.6875], ["O", 0.2224, 0.5611, 0.5642], ["Mg", 0.0687, 0.5957, 0.7028], ["Mg", 0.2556, 0.7719, 0.2915], ["O", 0.2746, 0.8597, 0.8459], ["Mg", 0.9824, 0.6456, 0.298], ["Mg", 0.892, 0.5954, 0.8045], ["Mg", 0.9084, 0.093, 0.4113], ["O", 0.6668, 0.8477, 0.7212], ["O", 0.9934, 0.1202, 0.7546], ["Mg", 0.3877, 0.3451, 0.7386], ["O", 0.2358, 0.2774, 0.3596], ["O", 0.566, 0.3449, 0.5028], ["Mg", 0.2071, 0.6279, 0.4375], ["Mg", 0.8482, 0.3221, 0.8363], ["O", 0.4571, 0.5223, 0.5241], ["O", 0.0089, 0.6014, 0.5437], ["O", 0.2397, 0.3886, 0.89], ["O", 0.5276, 0.4021, 0.6283], ["O", 0.0707, 0.125, 0.4433], ["O", 0.0138, 0.0525, 0.3277], ["Mg", 0.4264, 0.5568, 0.448], ["O", 0.4675, 0.1059, 0.6853], ["Mg", 0.8697, 0.499, 0.3906], ["O", 0.3104, 0.1385, 0.6191], ["Mg", 0.598, 0.0707, 0.8288], ["Mg", 0.6486, 0.115, 0.6821], ["O", 0.0401, 0.1038, 0.6344], ["Mg", 0.1126, 0.8631, 0.7543], ["Mg", 0.0306, 0.4256, 0.262], ["O", 0.6731, 0.1493, 0.341], ["Mg", 0.3025, 0.0769, 0.685], ["O", 0.9212, 0.4435, 0.3296], ["Mg", 0.4206, 0.8521, 0.4829], ["O", 0.2377, 0.7149, 0.3699], ["O", 0.8272, 0.5954, 0.2576], ["Mg", 0.1364, 0.319, 0.4236], ["O", 0.8758, 0.413, 0.225], ["O", 0.236, 0.1786, 0.7134], ["Mg", 0.6186, 0.2714, 0.3622], ["Mg", 0.3614, 0.0501, 0.4213], ["Mg", 0.4725, 0.9568, 0.5909], ["O", 0.8244, 0.3231, 0.5231], ["O", 0.0122, 0.6792, 0.7514], ["O", 0.7615, 0.1547, 0.8589], ["O", 0.4945, 0.0241, 0.454], ["Mg", 0.5731, 0.4627, 0.5588], ["O", 0.4657, 0.6244, 0.3374], ["Mg", 0.1074, 0.5353, 0.3456], ["Mg", 0.936, 0.9444, 0.4744], ["O", 0.607, 0.6621, 0.2408], ["Mg", 0.2226, 0.2316, 0.634], ["Mg", 0.679, 0.624, 0.8574], ["Mg", 0.1782, 0.4115, 0.8251], ["O", 0.9129, 0.548, 0.661], ["Mg", 0.8607, 0.1795, 0.5183], ["Mg", 0.9471, 0.8772, 0.8189], ["O", 0.7703, 0.74, 0.3301], ["O", 0.0158, 0.5188, 0.4359], ["O", 0.1329, 0.8418, 0.3005], ["O", 0.9576, 0.678, 0.3712], ["Mg", 0.6649, 0.4375, 0.68], ["O", 0.8367, 0.9081, 0.4129], ["O", 0.4734, 0.8246, 0.5496], ["Mg", 0.6009, 0.9825, 0.313], ["Mg", 0.7664, 0.6813, 0.4961], ["O", 0.438, 0.831, 0.2973], ["Mg", 0.7511, 0.9434, 0.5531], ["Mg", 0.359, 0.7695, 0.8169], ["O", 0.6462, 0.6476, 0.4252], ["Mg", 0.0473, 0.0457, 0.7001], ["Mg", 0.3265, 0.6192, 0.7311], ["O", 0.5515, 0.3471, 0.7427], ["O", 0.7782, 0.4233, 0.8193], ["O", 0.2523, 0.4987, 0.4158], ["O", 0.8598, 0.7061, 0.8413], ["Mg", 0.8886, 0.1251, 0.8312], ["Mg", 0.3602, 0.7007, 0.6094], ["O", 0.6028, 0.4332, 0.3574], ["O", 0.8347, 0.9486, 0.8238], ["Mg", 0.4112, 0.3106, 0.3686], ["Mg", 0.6111, 0.4714, 0.4319], ["O", 0.1954, 0.8981, 0.6897], ["Mg", 0.9688, 0.2643, 0.7375], ["O", 0.9312, 0.0401, 0.5327], ["O", 0.995, 0.3108, 0.8125], ["O", 0.978, 0.26, 0.3819], ["Mg", 0.1619, 0.1565, 0.7829], ["Mg", 0.8549, 0.2609, 0.3307], ["O", 0.9541, 0.7854, 0.6256], ["O", 0.7816, 0.8799, 0.6143], ["O", 0.4251, 0.4011, 0.4298], ["Mg", 0.9676, 0.9486, 0.591], ["O", 0.4495, 0.7309, 0.4459], ["O", 0.4391, 0.53, 0.7245], ["O", 0.5163, 0.6764, 0.6193], ["Mg", 0.7176, 0.2294, 0.5806], ["O", 0.6192, 0.9074, 0.3797], ["Mg", 0.5543, 0.9071, 0.7492], ["O", 0.9236, 0.908, 0.2378], ["Mg", 0.3024, 0.4698, 0.3478], ["O", 0.2869, 0.3315, 0.8009], ["O", 0.6966, 0.2953, 0.646], ["Mg", 0.534, 0.7022, 0.543], ["O", 0.2754, 0.4082, 0.6305], ["Mg", 0.7639, 0.8898, 0.3455], ["O", 0.5255, 0.926, 0.6564], ["Mg", 0.0846, 0.1878, 0.5117], ["Mg", 0.9034, 0.6137, 0.5942], ["Mg", 0.1498, 0.904, 0.4833], ["Mg", 0.8846, 0.3666, 0.6618], ["O", 0.0388, 0.3142, 0.4929], ["Mg", 0.0478, 0.936, 0.2865], ["O", 0.8361, 0.1847, 0.6859], ["O", 0.9352, 0.2203, 0.2734], ["O", 0.7612, 0.0967, 0.5783], ["Mg", 0.3841, 0.2989, 0.4874], ["O", 0.9526, 0.7943, 0.4719], ["Mg", 0.7881, 0.7412, 0.2565], ["O", 0.1796, 0.9579, 0.4101], ["Mg", 0.1351, 0.8071, 0.3726], ["Mg", 0.61, 0.5992, 0.3504], ["Mg", 0.3083, 0.0386, 0.8426], ["Mg", 0.6479, 0.0745, 0.413], ["O", 0.6271, 0.0903, 0.7551], ["Mg", 0.3541, 0.3277, 0.8708], ["Mg", 0.594, 0.3537, 0.8172], ["Mg", 0.6477, 0.8123, 0.4382], ["O", 0.745, 0.6046, 0.5643], ["O", 0.2955, 0.1541, 0.8903], ["O", 0.0454, 0.4272, 0.7055], ["O", 0.5254, 0.4494, 0.8505], ["Mg", 0.0161, 0.4365, 0.5422], ["Mg", 0.6298, 0.8484, 0.6508], ["Mg", 0.5054, 0.1524, 0.5027], ["Mg", 0.7398, 0.387, 0.4846], ["Mg", 0.4309, 0.7579, 0.3702], ["Mg", 0.8821, 0.0388, 0.2594], ["Mg", 0.5367, 0.7484, 0.2782], ["O", 0.6502, 0.7368, 0.9016], ["O", 0.1131, 0.6112, 0.2737], ["Mg", 0.9087, 0.322, 0.44], ["O", 0.6084, 0.6791, 0.8039], ["O", 0.7914, 0.5499, 0.4563], ["Mg", 0.9095, 0.159, 0.6258], ["Mg", 0.528, 0.1738, 0.7499], ["O", 0.1151, 0.9452, 0.5527], ["H", 0.7612, 0.5417, 0.2807], ["H", 0.8502, 0.475, 0.2357], ["H", 0.8022, 0.3302, 0.2256], ["H", 0.5599, 0.5794, 0.2269], ["H", 0.203, 0.8118, 0.8672], ["H", 0.7123, 0.7805, 0.9269], ["H", 0.2324, 0.4222, 0.9212], ["H", 0.2232, 0.1203, 0.9117]]}, "definitions": "The barrier for holes is the channel's valence edge less the insulator's, and that for electrons is the insulator's conduction edge less the channel's. By our own rule, the glass's valence edge passes over one filled level for every 20 anions, which in oxides usually puts it 0.2 to 0.7 eV under the highest, and with nitrogen can put it further. Its conduction edge passes over up to as many empty levels that are spread over fewer than ten atoms.", "run_times": ["r²SCAN and HSE06 on the channel in our DFT code, 2 runs (3 to 12 atoms): 17 to 235 s each on 16 vCPUs (AMD EPYC, Intel Xeon).", "melt, quench and vibrations of the glass with PET-MAD, 6 runs (132 atoms): 2,167 to 2,276 s each on 4 vCPUs (AMD EPYC).", "r²SCAN relaxation of the glass in our DFT code, 6 runs (132 atoms): 111 to 925 s each on 16 vCPUs (AMD EPYC, Intel Xeon).", "levels of the glass in our DFT code, once with HSE06 and twice with dielectric-dependent PBE0, 6 runs (132 atoms): 323 to 548 s each on 16 vCPUs (AMD EPYC).", "melt and quench of the film with PET-MAD, 16 runs (192 atoms): 2,750 to 3,723 s each on 4 vCPUs (AMD EPYC).", "relaxation of the sheet on the film with PET-MAD and D3, 16 runs (228 atoms): 575 to 1,003 s each on 4 vCPUs (AMD EPYC).", "r²SCAN+rVV10 relaxation of the stack in our DFT code, 16 runs (228 atoms): 122 to 346 s each on 16 vCPUs (AMD EPYC, Intel Xeon)."]}